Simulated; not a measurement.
{"step": "H2* → 2 H*", "face": "δ-Ni₂Si(100)", "about": "Part of a network of reactions for the thermal atomic layer deposition of Ni2Si on itself. The slab was cut from the crystal at rev-vdW-DF2's lattice (a = 5.016, b = 3.715, c = 7.040 Å), and is 6.9 Å thick, with its lowest 44% of atoms held and Ni outermost. In rev-vdW-DF2 it had the lowest surface energy, by only 1 to 3%, of 57 endings of 9 low-index faces that aren't polar, each in its smallest cell, at chemical potentials midway between those of the film's equilibria with its two neighbouring solids. In rev-vdW-DF2's tests of this slab with Cl, CO and an adatom, a finer k-mesh than the energies' moved an energy of adsorption by up to 0.007 eV (0.5%), a wider cell (where the site was the same) by 0.009 eV (0.7%), and more held layers by 0.07 eV (5.0%), where the percentages are of those energies' mean size. The film is taken to be this form of the crystal, though it may grow in another, or be amorphous.", "method": "Plane-wave PAW DFT in our DFT code. rev-vdW-DF2 made the structures and vibrations, from starts that learned potentials proposed, and r²SCAN+rVV10, optB88-vdW and RPBE are single points on those structures. optB88-vdW is close kin to rev-vdW-DF2, so their agreement shows little, and RPBE has no dispersion, so it binds large fragments too weakly. A star marks what is adsorbed. Each fragment is alone in its cell on a clean face, where a film that grows is crowded and rough. Energies are electronic, with no zero-point energy unless they say so. The slab is Ni48Si24, with its lowest 32 atoms held, in a cell of 1.05 nm² by 22.5 Å, with a dipole correction. Its k-mesh is 2×2 shifted for structures and 3×3 for energies, which are extrapolated from a Gaussian smearing of 0.2 eV. Each energy had a search for lower electronic states. rev-vdW-DF2's also tested for a magnet, and the other methods have spin only where it found one. Wavenumbers are with the slab held still, so by the reduced mass the stretch of a bond to one of its atoms is too low, by up to about half where that atom is much the lighter. Reactants and products are each at their lowest found, and apart, from runs that aren't among those timed here. For a metal complex that any cycle doses, a whole silane, H2, O2, O3 and N2O, that is only among the forms in which it lands from the gas. Free molecules and solids were relaxed in rev-vdW-DF2 too, in cells and meshes of their own, and each method has one cutoff for them and the slab. Atoms count as bonded within 1.22 times the sum of their covalent radii plus 0.1 Å, and hollows of different stacking aren't told apart.", "search": "The learned potential PET-MAD began 18 scans and 40 guesses with the bonds half made, and refined the lowest, which it also tried at 24 other places. Another learned potential climbed from 32 copies of the lowest tops. DFT tried 3 of the lowest paths, and a lower one may exist. Moves between sites and conformers are taken to be faster than the step. One calculator jumped between all these structures, which is the likely cause of any warning on its trajectory's energy.", "known_errors": ["Against 15 barriers of small molecules on Ru, Rh, Ir and NiAl, derived from measurements (three are those of functionals that match molecular beams, one of them RPBE), the mean absolute error was 0.41 eV (46% of the mean size) in rev-vdW-DF2, 0.50 (55%) in r²SCAN+rVV10, 0.35 (39%) in optB88-vdW and 0.16 (18%) in RPBE. On average rev-vdW-DF2 put the 7 from the gas 0.56 eV (77%) too low, the 5 splittings on the surface 0.29 eV (31%) too low and the 3 recombinations 0.28 eV (22%) too high. In rev-vdW-DF2, 29 differences between them of over 0.2 eV (0.87 on average) were 58% off, and 86% had the right sign. So rev-vdW-DF2 missed our pass mark (0.2 eV and 25%, with differences under 50% off and 85% right in sign). RPBE met it. Trends between faces are barely tested. No measured case had a halogen, a precursor or a large ligand, or was on Mo or a silicide.", "A random 162 steps were searched again on PET-MAD alone, about three times as hard and from another seed. In rev-vdW-DF2 its top was over 0.1 eV lower (about 14% of a typical barrier) in 24, and that much higher in 11. Only 10 of the lower ones were converged saddles that lead to the products, and those were at most 0.5 eV lower.", "As a test of the program alone, VASP made r²SCAN+rVV10 single points on the same structures for 1099 steps of smaller fragments without spin. Its barriers differed from our DFT code's by a mean 0.004 eV (0.6% of their mean size), and by at most 0.03."], "outcome": "The top is a saddle that was converged on DFT's forces, with a negative curvature along its mode. DFT relaxations from its two sides gave the structures before and after it. Those could stop at 0.05 eV/Å, so either may be a shelf and no true minimum.", "top_above_the_reactants_eV": {"rev-vdW-DF2": 0.44, "r²SCAN+rVV10": 0.41, "optB88-vdW": 0.48, "RPBE": 0.48, "range": "0.07 eV, 15% of their mean size (0.07 eV without RPBE)"}, "top_above_the_free_molecule_eV": {"rev-vdW-DF2": -0.14, "r²SCAN+rVV10": -0.32, "optB88-vdW": -0.04, "RPBE": 0.1, "range": "0.42 eV, 280% of their mean size (0.28 eV without RPBE)", "signs": "differ, but only by RPBE's"}, "reaction_energy_eV": {"rev-vdW-DF2": 0.04, "r²SCAN+rVV10": 0.05, "optB88-vdW": 0.09, "RPBE": 0.01, "range": "0.08 eV, of values near zero (0.05 eV without RPBE)", "signs": "too near zero to tell"}, "rates": {"about": "By transition-state theory, at kT/h over the highest in free energy of the top and the two sides, with no tunnelling, diffusion or count of equivalent paths. Where two fragments meet, a constant is per site, and is to be multiplied by both coverages. The adsorbate's atoms vibrate harmonically on a rigid slab, with imaginary modes and those under 50 cm⁻¹ raised to that, which understates the entropy of what is loosely bound.", "°C": [200, 300, 400], "forward": {"rev-vdW-DF2_zero_point_change_to_the_top_eV": -0.1, "rev-vdW-DF2_prefactor_over_the_top_at_300_°C_per_s": "9.6e+12", "log10_rate_constant_per_s": {"rev-vdW-DF2": [9.3, 10.0, 10.5], "r²SCAN+rVV10": [9.6, 10.2, 10.7], "optB88-vdW": [8.9, 9.6, 10.2], "RPBE": [8.9, 9.7, 10.2], "range": [0.7, 0.6, 0.5], "range_without_RPBE": [0.7, 0.6, 0.5]}}, "backward": {"rev-vdW-DF2_zero_point_change_to_the_top_eV": -0.04, "rev-vdW-DF2_prefactor_over_the_top_at_300_°C_per_s": "2.1e+13", "log10_rate_constant_per_s": {"rev-vdW-DF2": [9.3, 10.1, 10.7], "r²SCAN+rVV10": [9.7, 10.4, 10.9], "optB88-vdW": [9.4, 10.2, 10.7], "RPBE": [8.7, 9.6, 10.2], "range": [1.0, 0.8, 0.7], "range_without_RPBE": [0.4, 0.3, 0.2]}}, "from_the_gas": {"about": "Of an ideal gas that is trapped at every collision, and then either leaves or takes this step, on 15 sites a nm².", "collisions_per_site_and_s_at_10_Pa": [57000.0, 52000.0, 48000.0], "log10_chance_per_collision": {"rev-vdW-DF2": [-0.2, -0.3, -0.4], "r²SCAN+rVV10": [0.0, 0.0, 0.0], "optB88-vdW": [-0.9, -0.9, -0.9], "RPBE": [-2.3, -2.1, -1.9], "range": [2.3, 2.1, 1.9], "range_without_RPBE": [0.9, 0.9, 0.9]}}}, "in_rev-vdW-DF2": {"apart": {"H2*": "H to 1 Ni (×2)", "H*": "H to 2 Ni"}, "along_the_path": {"before": {"eV_against_the_top_on_the_structures_mesh": -0.43, "parting_H1–H2_Å": 0.84, "bonded": "H to 1 Ni (×2)"}, "top": {"eV_against_the_top_on_the_structures_mesh": 0.0, "parting_H1–H2_Å": 1.59, "bonded": "H to 1 Ni (×2)"}, "after": {"eV_against_the_top_on_the_structures_mesh": -0.31, "parting_H1–H2_Å": 2.81, "bonded": "H to 1 Ni and 1 Si; H to 2 Ni"}}, "at_the_top": {"bonds_to_the_slab_Å": {"H1–Ni(s)": [1.5], "H2–Ni(s)": [1.48]}, "bader_charge_e": -0.21, "bader_charges_e": {"H1": -0.11, "H2": -0.09}, "work_function_eV": {"clean": 4.95, "with_it": 5.01}, "d_band_centre_of_the_bonded_atoms_when_clean_eV": -1.33, "largest_move_of_a_slab_atom_Å": 0.08, "wavenumbers_cm-1": "624i 230 239 384 1844 1930", "structure_Å": "H1 0.00 0.00 1.14; H2 1.07 1.13 1.46; Ni(s) 0.72 0.76 0.07"}}, "run_times": ["a search for a fragment's poses with the learned potential PET-MAD (74 atoms): 314 s on 16 vCPUs (AMD EPYC).", "a search for a step's saddles with the learned potential PET-MAD (74 atoms): 537 s on 16 vCPUs (AMD EPYC).", "rev-vdW-DF2 search for a saddle and its ends in our DFT code, with the learned potential PET-MAD choosing the steps, 2 runs (74 atoms): 203 to 304 s each on 16 vCPUs (AMD EPYC).", "rev-vdW-DF2 relaxation of a slab in our DFT code (72 atoms): 23 s on 16 vCPUs (AMD EPYC).", "rev-vdW-DF2 single point on a slab in our DFT code, with a search for lower electronic states, 3 runs (72 to 74 atoms): 21 to 200 s each on 16 vCPUs (AMD EPYC).", "r²SCAN+rVV10 single point on a slab in our DFT code, with a search for lower electronic states, 2 runs (72 to 74 atoms): 89 to 173 s each on 16 vCPUs (AMD EPYC).", "optB88-vdW single point on a slab in our DFT code, with a search for lower electronic states, 2 runs (72 to 74 atoms): 32 to 42 s each on 16 vCPUs (AMD EPYC).", "RPBE single point on a slab in our DFT code, with a search for lower electronic states, 2 runs (72 to 74 atoms): 26 to 36 s each on 16 vCPUs (AMD EPYC).", "searches for saddles and their ends with a learned potential, and not DFT (74 atoms): 16 s on one shared H100.", "rev-vdW-DF2 force constants of an adsorbate by finite differences in our DFT code (74 atoms): 153 s on 16 vCPUs (AMD EPYC)."]}